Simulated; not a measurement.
{"material": "Er on GaP(001)", "family": "semiconductors under one contact", "design": {"semiconductor": "GaP", "face": "(001)", "contact": "Er"}, "name": "Er on GaP(001)", "semiconductor": "GaP", "semiconductor_face": "(001)", "contact": "Er", "contact_structure": "hcp", "contact_space_group": "P6_3/mmc", "spin": "none, so any magnetic order is left out", "terminating_element": null, "segregated_element": null, "method": "Periodic cells of alternating semiconductor and contact, each with two interfaces and its own orientation of the contact, which takes the strain. The learned potential PET-MAD chose each cell's endings and arrangement. Our DFT code then relaxed all but the semiconductor's middle in r²SCAN (PAW, 480 eV). A barrier joins r²SCAN's Fermi level to the bulk's HSE06 band edges through the electrostatic potential in that middle, with spin–orbit coupling in the valence edge. It and the interface energy are means of the cell's two interfaces. The interface energy is against the bulk semiconductor and the strained contact, whose strain energy is the learned potential's, at the chemical potentials given, which are in the middle of any range that is left free, and against the pure element for any added atoms. That with no reservoir has each cell at the potentials that favour it least, of those that the two crystals allow. A relaxation has settled once its forces are under 0.12 eV/Å and the next step promises under 0.03 eV, or once they are under 0.35 eV/Å and two steps have gained under 0.03 eV.", "check_against_measurements": {"summary": "The calculated electron barriers were compared with 84 published values, for cleanly laid metals and a few silicides on 16 semiconductors, and their difference between two semiconductors under one contact was 0.42 eV off (root mean square), or 0.38 eV without two partly finished cases. Diamond, SiC, GaN and ZnO were then set aside, as their barriers had been 0.6 to 1.2 eV off in separate checks of changing the contact, and on the other eleven it was 0.30 eV off, against 0.58 eV for predicting none, with barriers that were 0.16 eV too low on average, and nearly 0.4 eV on ZnS, ZnTe and CdTe. The difference between two contacts on one III–V crystal was worse than predicting none, and so was that between two nitrides or other such compounds on Si or Ge. On Ge, counting a later comparison, six of the seven contacts that were calculated under 0.35 eV measure 0.49 to 0.60. The ordered alloys, InAs, GaSb, AlSb, AlP, BP, BAs, BeTe, CdSe, the polar faces of CdS, compound contacts on any of these but Si and Ge, hole barriers, interface energies and the effect of changing the face are unchecked.", "properties": {"electron barrier": {"bar": "missed, with an error in a change of 0.42 eV, against a bar of 0.40 and 1.50 for predicting no change, once two partly finished cases are counted", "least_change_taken_as_resolved": "0.45 eV"}}, "failed": {"a barrier's change between two contacts on one III–V crystal": "an error in a change of 0.22 eV, against a bar of 0.40 and 0.17 for predicting no change", "a barrier's change between two nitrides or other such compounds on Si or Ge": "an error in a change of 0.36 eV, against a bar of 0.40 and 0.26 for predicting no change"}}, "notes": ["the 4f electrons of Er are held in the core, as for a trivalent atom", "every interface is clean and at 0 K; the search lets the outer 3 to 4 Å of each crystal mix, which for a reactive metal can take up most or all of the contact, as that may be only 11 Å thick", "the search is short and can miss the lowest arrangement, and the barriers have no image lowering or band bending", "the k-mesh is shifted to leave out the zone's centre, so states at a band's very edge aren't sampled; a negative barrier means that the Fermi level lies in the band, and its size is rough", "VASP supplied the band edges' small steps from the k-mesh to the true extrema, and the spin–orbit shift", "the learned potential was given Y in place of Er"], "caution": "Some of these results are doubtful; see the notes after them.", "electron_barrier_eV": 0.74, "hole_barrier_eV": 1.49, "hse06_band_gap_eV": 2.23, "interface_energy_J_per_m2": -3.62, "interface_energy_with_no_reservoir_J_per_m2": -3.05, "values_are": "means over the cells", "cells_without_a_result": 0, "barrier_standard_error_eV": 0.14, "barrier_standard_error_is": "from the 0.14 eV by which such a contact's cells usually scatter", "chemical_potentials_against_the_elements_eV": {"Ga": -0.53, "P": -0.53, "Er": 0.0}, "cells": [{"contact_face": "(10-10)", "contact_strains_percent": [1.4, -1.5], "area_angstrom2": 59.4, "formula": "Er27Ga32P40", "electron_barrier_eV": 0.74, "hole_barrier_eV": 1.49, "interface_energy_J_per_m2": -3.62, "k_mesh": [6, 4, 1], "largest_force_eV_per_angstrom": 0.062, "relaxation_settled": true, "thickest_mixed_layer_angstrom": 3.0, "contact_atoms": 27, "contact_atoms_over_3.6_angstrom_from_the_semiconductors": 4, "structure_from_the_learned_potential": {"lattice_angstrom": [[3.854, 3.854, 0.0], [-7.707, 7.707, 0.0], [-1.887, 5.532, 38.352]], "species": ["Er", "Er", "P", "Er", "Er", "Er", "P", "P", "Er", "P", "Er", "P", "P", "Er", "Er", "Ga", "Ga", "Ga", "Ga", "P", "P", "P", "P", "Ga", "Ga", "Ga", "Ga", "P", "P", "P", "P", "Ga", "Ga", "Ga", "Ga", "P", "P", "P", "P", "Ga", "Ga", "Ga", "Ga", "P", "P", "P", "P", "Ga", "Ga", "Ga", "Ga", "P", "P", "P", "P", "Ga", "Ga", "Ga", "Ga", "P", "P", "P", "P", "Ga", "Ga", "Ga", "Ga", "P", "P", "P", "P", "Ga", "Ga", "Ga", "Ga", "Er", "Er", "P", "Er", "Er", "P", "Er", "Er", "P", "Er", "Er", "P", "P", "P", "Er", "Er", "Er", "Er", "Er", "Er", "Er", "Er", "Er", "Er"], "cartesian_positions_angstrom": [[-1.892, 5.97, -14.849], [-4.041, 8.104, -16.535], [-0.07, 4.155, -13.905], [1.865, 6.073, -13.904], [-5.776, 9.839, -13.868], [-5.687, 5.892, -13.925], [-3.836, 11.752, -13.891], [-3.726, 7.787, -13.836], [-0.029, 4.163, -11.186], [-1.951, 2.253, -11.036], [-3.769, 7.848, -11.128], [1.897, 2.116, -11.015], [-5.606, 5.844, -11.04], [0.001, 0.178, -11.152], [-3.818, 4.06, -9.985], [-1.62, 5.761, -9.022], [1.265, 5.656, -8.706], [-5.147, 9.612, -8.737], [-2.562, 9.634, -8.731], [-1.85, 7.678, -7.538], [-1.986, 3.833, -7.553], [1.954, 3.805, -7.494], [-5.782, 7.693, -7.52], [3.877, 3.887, -6.095], [-0.015, 3.826, -6.132], [-3.838, 3.876, -6.077], [-3.842, 7.677, -6.132], [0.0, 1.927, -4.769], [0.0, 5.781, -4.769], [-3.854, 5.781, -4.769], [-3.854, 9.634, -4.769], [-1.927, 9.634, -3.406], [1.927, 1.927, -3.406], [-1.927, 1.927, -3.406], [-1.927, 5.781, -3.406], [-5.781, 7.708, -2.044], [1.927, 3.854, -2.044], [-1.927, 3.854, -2.044], [-1.927, 7.708, -2.044], [-3.854, 3.854, -0.681], [-3.854, 7.708, -0.681], [3.854, 3.854, -0.681], [0.0, 3.854, -0.681], [-3.854, 5.781, 0.681], [-3.854, 9.634, 0.681], [0.0, 1.927, 0.681], [0.0, 5.781, 0.681], [-1.927, 1.927, 2.044], [-1.927, 5.781, 2.044], [-5.781, 5.781, 2.044], [-5.781, 9.634, 2.044], [-1.927, 3.854, 3.406], [-1.927, 7.708, 3.406], [-5.781, 7.708, 3.406], [1.927, 3.854, 3.406], [3.854, 3.854, 4.769], [0.0, 3.854, 4.769], [0.0, 7.708, 4.769], [-3.854, 7.708, 4.769], [0.006, 1.915, 6.168], [-0.004, 5.779, 6.109], [-3.859, 5.791, 6.17], [-3.85, 9.634, 6.119], [1.883, 5.743, 7.469], [-1.886, 5.827, 7.475], [-5.736, 9.595, 7.496], [-5.82, 5.815, 7.506], [-1.935, 3.854, 8.82], [1.961, 3.8, 8.894], [-1.957, 7.76, 8.909], [-5.77, 7.711, 8.976], [-0.025, 3.094, 9.952], [-3.832, 4.61, 9.99], [-0.007, 0.231, 10.406], [-3.831, 7.454, 10.422], [1.964, 1.961, 11.906], [-5.816, 5.752, 11.998], [0.04, 3.921, 12.191], [-1.904, 1.974, 12.094], [-1.972, 5.738, 12.197], [-3.914, 3.791, 12.227], [-3.862, 7.695, 14.914], [0.029, -0.033, 14.948], [1.95, 1.898, 14.676], [0.032, 3.822, 14.96], [-3.873, 3.849, 15.015], [-5.79, 5.771, 14.769], [-1.937, 5.762, 14.947], [-1.9, 1.904, 14.813], [-2.149, 5.984, 17.688], [-1.982, 9.668, 17.628], [2.092, 1.757, 17.541], [-1.812, 1.813, 17.516], [-3.656, 3.644, 19.503], [-5.601, 5.616, 21.626], [-0.112, 0.123, 19.778], [-2.025, 5.88, 21.68], [-5.254, 9.118, 21.305], [0.093, 3.76, 19.724]]}, "structure_relaxed_in_r2scan": {"lattice_angstrom": [[3.854, 3.854, 0.0], [-7.707, 7.707, 0.0], [-1.919, 5.508, 37.66]], "species": ["Er", "Er", "P", "Er", "Er", "Er", "P", "P", "Er", "P", "Er", "P", "P", "Er", "Er", "Ga", "Ga", "Ga", "Ga", "P", "P", "P", "P", "Ga", "Ga", "Ga", "Ga", "P", "P", "P", "P", "Ga", "Ga", "Ga", "Ga", "P", "P", "P", "P", "Ga", "Ga", "Ga", "Ga", "P", "P", "P", "P", "Ga", "Ga", "Ga", "Ga", "P", "P", "P", "P", "Ga", "Ga", "Ga", "Ga", "P", "P", "P", "P", "Ga", "Ga", "Ga", "Ga", "P", "P", "P", "P", "Ga", "Ga", "Ga", "Ga", "Er", "Er", "P", "Er", "Er", "P", "Er", "Er", "P", "Er", "Er", "P", "P", "P", "Er", "Er", "Er", "Er", "Er", "Er", "Er", "Er", "Er", "Er"], "cartesian_positions_angstrom": [[-1.747, 5.891, -14.276], [-3.939, 8.061, -16.338], [0.118, 4.017, -13.758], [2.042, 5.94, -13.691], [-5.634, 9.756, -13.733], [-5.605, 5.855, -13.797], [-3.701, 11.677, -13.791], [-3.653, 7.757, -13.682], [0.237, 4.027, -11.088], [-1.66, 2.104, -10.926], [-3.673, 7.813, -11.028], [2.064, 2.032, -10.995], [-5.525, 5.826, -10.945], [0.184, 0.084, -11.138], [-3.598, 3.976, -10.747], [-1.634, 5.805, -9.111], [1.234, 5.794, -8.708], [-5.105, 9.667, -8.705], [-2.519, 9.657, -8.677], [-1.926, 7.658, -7.556], [-1.983, 3.917, -7.565], [1.887, 3.875, -7.5], [-5.794, 7.742, -7.482], [3.834, 3.901, -6.118], [-0.053, 3.819, -6.148], [-3.873, 3.889, -6.147], [-3.84, 7.664, -6.14], [0.0, 1.927, -4.769], [0.0, 5.781, -4.769], [-3.854, 5.781, -4.769], [-3.854, 9.634, -4.769], [-1.927, 9.634, -3.406], [1.927, 1.927, -3.406], [-1.927, 1.927, -3.406], [-1.927, 5.781, -3.406], [-5.781, 7.708, -2.044], [1.927, 3.854, -2.044], [-1.927, 3.854, -2.044], [-1.927, 7.708, -2.044], [-3.854, 3.854, -0.681], [-3.854, 7.708, -0.681], [3.854, 3.854, -0.681], [0.0, 3.854, -0.681], [-3.854, 5.781, 0.681], [-3.854, 9.634, 0.681], [0.0, 1.927, 0.681], [0.0, 5.781, 0.681], [-1.927, 1.927, 2.044], [-1.927, 5.781, 2.044], [-5.781, 5.781, 2.044], [-5.781, 9.634, 2.044], [-1.927, 3.854, 3.406], [-1.927, 7.708, 3.406], [-5.781, 7.708, 3.406], [1.927, 3.854, 3.406], [3.854, 3.854, 4.769], [0.0, 3.854, 4.769], [0.0, 7.708, 4.769], [-3.854, 7.708, 4.769], [0.011, 1.914, 6.17], [-0.003, 5.78, 6.108], [-3.865, 5.796, 6.172], [-3.853, 9.634, 6.135], [1.885, 5.734, 7.488], [-1.888, 5.836, 7.495], [-5.742, 9.591, 7.548], [-5.82, 5.824, 7.551], [-1.934, 3.854, 8.798], [1.97, 3.802, 8.919], [-1.96, 7.766, 8.928], [-5.781, 7.708, 9.047], [-0.039, 3.167, 9.984], [-3.81, 4.568, 10.013], [-0.03, -0.014, 10.5], [-3.822, 7.692, 10.496], [1.878, 1.968, 11.861], [-5.759, 5.744, 11.891], [0.027, 3.971, 12.207], [-1.915, 2.007, 12.09], [-1.97, 5.729, 12.197], [-3.907, 3.762, 12.236], [-3.897, 7.698, 14.652], [0.05, 0.012, 14.666], [1.966, 1.948, 14.593], [0.018, 3.849, 14.921], [-3.877, 3.873, 14.969], [-5.826, 5.771, 14.629], [-1.958, 5.796, 14.904], [-1.9, 1.927, 14.774], [-2.411, 6.259, 17.572], [-2.031, 9.752, 17.431], [2.145, 1.723, 17.38], [-1.565, 1.58, 17.404], [-3.62, 3.622, 19.075], [-5.568, 5.592, 21.122], [-0.043, 0.056, 19.681], [-1.984, 5.84, 21.177], [-5.273, 9.143, 21.027], [0.11, 3.751, 19.35]]}}], "notes_on_the_results": {"known_limit": "Where our DFT code holds a lanthanide's 4f shell in the core, it uses pslibrary's PAW files with an added f projector. That projector was set by agreement with VASP, so a repeat in VASP isn't wholly independent. ", "notes": ["in cell 1 the two interfaces together are rich in the semiconductor's anions, as the search could choose among a face's endings and add atoms; a real contact with fewer to draw on could have another barrier", "in its cell the two crystals have mixed, so the interface isn't abrupt: the barrier there is that of the mixed layer found, and not of the contact's own crystal and face, and the interface energy includes the heat of that reaction, as far as this thin cell and short search let it go", "the search could add or remove atoms at the chemical potentials given, as if from a reservoir, and the interface energy includes what that gained; had the two crystals been their only source, with pure elements left over, the same cells would give −3.05 J/m², or less if those elements reacted in turn", "in cell 1 the thin contact has sheared, changed its structure or lost its order, as most atoms in its middle have left its crystal's sites, and the interface energy includes what that gained", "the learned potential has this contact's own cell up to 4% from r²SCAN's, so its choice of cells, and the strain energy that the interface energy rests on, are less sure"]}, "run_times": ["structure search with the learned potential PET-MAD (99 atoms): 297 s on 16 vCPUs (Intel Xeon).", "r²SCAN relaxation in our DFT code (99 atoms): 289 s on 16 vCPUs (AMD EPYC).", "r²SCAN single point in our DFT code (99 atoms): 913 s on 16 vCPUs (Intel Xeon)."]}